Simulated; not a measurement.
{"film": "amorphous In–Sn oxide (In:Sn = 9:1)", "defect": "an oxygen vacancy", "series": "Oxygen vacancies in amorphous In–Sn oxide (In:Sn = 9:1), from site to site", "method": "Plane-wave PAW DFT in our DFT code, at the one k-point (¼, ¼, ¼) and at the film's own fixed lattice. r²SCAN found the structures, with the middle of a smooth cutoff at 330 eV in the searches and then at 540 eV. HSE06, DD-PBE0 and HISS are single points at those structures, at 510 eV. DD-PBE0 has 1/ε∞ = 0.242 of exact exchange, by the film's calculated ε∞, and HISS is a double range-separated hybrid. An even number of electrons was relaxed without spin, and then tested for a lower magnetic state in r²SCAN, but in the hybrids only at saddles with a narrow gap. \"HSE06, relaxed\" is no single point, but has each structure converged again in HSE06. At each charge DFT relaxed starting structures about the site, and for a full shell that stayed there a learned potential proposed more. The lowest form at the site was taken, which needn't be the lowest in the cell. Where hops were searched, it then settled, step by step, into any lower minimum that it reaches with its electrons kept, either over less than 0.2 eV or, if that minimum is no hop away, by a way no higher than its lowest hop. Values are for the settled form unless they say otherwise. A vacancy lies at that O site of the perfect film which is left over when all O are matched to those by the least movement, so it can move while trapped electrons stay on some of the same metals. An ionised one often settles at another site, and its main level then includes that move. Annealing, which wasn't done, would let an ionised one find lower sites and the glass close up further about it, and so raise its levels. Where no other start held two electrons, some moved metals or an O by 1 to 3 Å to make room for them, and how fast such a form arises is unknown. A formation energy has the Fermi level at the conduction edge, counts O from ½O₂ and H from ½H₂ at rest, and has Kumagai and Oba's correction for a charge's images. A level (q/q′) is the Fermi level at which those charges tie. Levels are counted from the same method's conduction edge in the perfect cell, with its atoms at rest, so a negative one is in the gap and a positive one in the band. That edge is at Γ, from a 2×2×2 mesh. Electrons that spread over more than a quarter of the atoms are the band's, and give no value. Atoms' shares and charges, lengths and harmonic wavenumbers are r²SCAN's. A free energy adds the ideal gas and three modes for each atom that comes or goes, and no other change in the film's vibrations or edges. To see whether the glass itself had relaxed, each full shell's form was undone, with any missing O put back in the best of up to 25 holes. A form one hop away wasn't, and may include such a gain. It's the end of one of the lowest few hops, and others may end lower. A metal counts as bonded to O and to H within 2.65 and 2.45 Å for In and 2.6 and 2.35 Å for Sn. A bond to O is broken or made if it passes that by 0.15 Å on both sides. Coordinates are in Å from the O, the vacant site, the H or the middle of two H.", "film's_making": "The film is modelled by 6 cubic and periodic cells of 153 atoms, with no surface and no hydrogen of their own. They're fully oxidised (In at +3, Sn at +4), so no cation dopes them, and they have no carriers. A learned potential cooled each from a melt, at 30 K/ps from 1,900 to 700 K, at no pressure. Its cations began mixed at random, and cells so small can't show whether they would separate. 6 more of this film's cells were dropped for beginning to crystallise. r²SCAN relaxed the cells to zero pressure, though a cube keeps a shear stress, mostly of 1 to 2 GPa, and aged them: it put a vacancy (neutral, and +2) or a proton at each O, or a hydride beside each metal atom, relaxed, undid that and relaxed again, and kept forms that were over 0.04 eV lower with no O–O or metal–metal bond. A wider search can still find lower ones. A sputtered or ALD film isn't made so, and its structure may differ.", "known_errors": "A random sample of defects was repeated, across some tens of amorphous oxides of In or Sn with various other cations. At the same structures, 34 r²SCAN levels differed in VASP by 0.03 eV, and 70 formation energies by 0.05 (root mean squares; 2 and 4% of the gap). From each method's conduction edge, 136 levels lay on average 0.53 eV higher in r²SCAN than in the RPA with G₀W₀'s edge, and 0.38 higher in HSE06 (20 and 14% of G₀W₀'s gap). DD-PBE0's and HISS's differed from the RPA's by 2 and 4% of it (root mean squares), though their gaps are 19 and 23% wider. None of those was a one-electron level, or that of a hydroxyl's own search. The following tests are of the same methods in amorphous In–Ga–Zn oxides, and not in this film. At 34 sites r²SCAN's search was repeated with twice the effort and another seed. Of their 60 forms, 49 kept their energy within 0.05 eV. Seven came out lower, by up to 0.4 eV (about 30% of r²SCAN's gap), and four higher, by up to 0.75. Forms in five compositions were relaxed again in cells eight times as large, in r²SCAN at the lower cutoff and with no new search. Some bare vacancies then gave their electrons to the band, and fell by 0.4 to 1.5 eV (30% of r²SCAN's gap or more), so the small cell can hold forms that a film wouldn't. They were all three neutral ones whose filled level lay within 0.3 eV of the conduction edge, three of 13 from there to 0.7, and seven of nine at +1 within 0.6, but none of 13 deeper forms. With electrons kept at the defect, 39 levels moved by 0.05 eV (root mean square; 4% of that gap), and 81 formation energies by 0.06, but 20 others, in which more than five atoms move over 0.5 Å, by 0.18 (15%). Where the ionised vacancy barely stays at its site, how far it settles depends on the search. ", "lab_check": "Nothing that this method gives for defects in this film has been checked against measurements. Against six measured amorphous oxides with Sn or Mg, HSE06's gaps were on average 31% too narrow, and HISS's and DD-PBE0's 12 and 15% off (root mean squares). What follows is of the same method in oxides of In, Ga and Zn alone. We found no measured thermodynamic level or formation energy of this defect in an amorphous film, so those and their trends with composition are unchecked. In crystalline ZnO, each method makes the vacancy deep, with no stable +1 charge, as is observed. Its filled level's depth there was 32% (1.0 eV) less than its absorption peak's energy in HSE06, which misses our bar of 0.8 eV, and 9 to 11% less in DD-PBE0 and HISS. With no bar set, 53 neutral vacancies' filled levels in amorphous InGaZnO₄ were compared with the mean optical depths of states in two sorts of transistor, which were put down to vacancies only by comparison with DFT. On average HSE06's were 17 and 31% too shallow, DD-PBE0's 36 and 13% too deep, and HISS's within 15%. HSE06's gap of amorphous InGaZnO₄ is 21% under measured ones, and DD-PBE0's and HISS's are 8 to 9% over.", "cell": {"atoms": "In54 Sn6 O93", "side_Å": 12.55, "film's_density_g/cm³": 6.94}, "site": "cell 5, site 128 (InSn2), an O that was chosen at random, apart from its cell's others", "that_O_in_the_perfect_film": {"its_metals_(and_how_many_O_each_has)": "Sn at 2.05 Å (6 O), Sn at 2.10 Å (6 O), In at 2.26 Å (6 O)", "Bader_charge_e": -1.29, "electron's_potential_energy_over_the_mean_at_O_eV": -0.24, "atoms_within_3.5_Å_xyz": "O 0.00 0.00 0.00; Sn 2.04 -0.22 0.02; Sn -0.92 1.75 0.70; In -0.98 -1.72 1.09; O -1.25 0.57 2.29; O 2.12 0.78 1.75; O 1.97 -1.12 -1.95; O -0.46 2.90 -1.03; O -2.75 1.46 -0.23; O 2.55 1.47 -1.09; O -1.47 0.12 -2.78; O 0.42 -1.64 2.71; O -0.17 -3.21 -0.26; O -2.67 -1.80 -0.15; O 2.50 -1.97 0.90; In 0.68 0.47 3.27; O 0.54 2.98 1.67; In 0.55 -0.44 -3.41"}, "cell's_gap_eV": {"r²SCAN": 1.13, "HSE06": 2.03, "DD-PBE0": 2.64, "HISS": 2.96, "HSE06, relaxed": 2.07}, "calculated_static_permittivity_in_the_correction": 17.5, "charges": [{"charge": "+2", "starting_structures": "30, of which 15 went to another place or bonding", "has_settled_at_another_O_site": {"its_metals_(and_how_many_O_each_has)": "In at 2.16 Å (6 O), In at 2.17 Å (6 O), In at 2.19 Å (5 O), In at 2.64 Å (6 O)", "Bader_charge_e": -1.26, "electron's_potential_energy_over_the_mean_at_O_eV": -0.11}, "from_the_chosen_site_Å": 4.87, "film's_change": {"furthest_move": "O by 2.14 Å", "move_over_0.5_Å": "2 O", "bonds_broken": "1 In–O", "bonds_made": "1 In–O and 2 Sn–O"}, "atoms_within_3.5_Å_xyz": "O -0.40 -0.38 -1.33; In -0.23 1.98 -1.17; In -2.13 -0.90 -0.18; In 1.21 -1.72 -1.37; O -1.78 -0.55 1.94; In 0.01 0.11 2.90; O 1.74 0.93 2.16; O 1.41 2.69 0.04; O -1.31 -2.91 0.13; O 0.93 1.21 -2.88; O 0.49 -2.09 2.58; O -1.76 2.94 -0.18", "formation_energy_eV": {"r²SCAN": 2.05, "HSE06": 1.94, "DD-PBE0": 2.51, "HISS": 2.92, "HSE06, relaxed": 2.03}, "of_which_the_images'_correction_in_r²SCAN_eV": 0.34, "a_lower_form_one_hop_away": {"hop": "the vacancy moves", "barrier_in_r²SCAN_eV": 0.59, "formation_energy_eV": {"r²SCAN": 1.14, "HSE06": 1.22, "DD-PBE0": 1.77, "HISS": 2.42, "HSE06, relaxed": 1.3}}, "formation_energy_at_the_chosen_site,_before_it_settles_eV": {"r²SCAN": 2.93, "HSE06": 2.79, "DD-PBE0": 3.35, "HISS": 3.75, "HSE06, relaxed": 2.87}}, {"charge": "+1", "starting_structures": "5, of which 4 gave electrons to the conduction band", "trapped_electrons": {"of_the_highest_filled_level": "Sn with 5 O has 25% (and gains 0.51 e)"}, "film's_change": {"furthest_move": "O by 0.99 Å", "move_over_0.5_Å": "3 O, 1 Sn and 1 In", "bonds_broken": "2 In–O and 1 Sn–O", "bonds_made": "1 In–O"}, "trapped_electrons'_Kohn–Sham_level_eV": {"r²SCAN": -0.19, "HSE06": -0.64, "DD-PBE0": -1.22, "HISS": -1.24, "HSE06, relaxed": -0.78}, "formation_energy_eV": {"r²SCAN": 4.04, "HSE06": 3.95, "DD-PBE0": 4.23, "HISS": 4.77, "HSE06, relaxed": 3.97}, "of_which_the_images'_correction_in_r²SCAN_eV": 0.07}, {"charge": "0", "starting_structures": "29, of which 9 gave electrons to the conduction band", "trapped_electrons": {"of_the_highest_filled_level": "Sn with 4 O has 26% (and gains 0.97 e)"}, "film's_change": {"furthest_move": "Sn by 0.65 Å", "move_over_0.5_Å": "1 Sn and 1 In", "bonds_broken": "2 In–O and 1 Sn–O", "bonds_made": "1 In–O"}, "atoms_within_3.5_Å_xyz": "Sn 1.41 -0.39 -0.05; Sn -0.89 1.89 0.69; O -1.11 0.36 1.92; In -1.09 -1.83 1.16; O 1.90 0.48 1.76; O 2.34 1.45 -0.91; O -1.36 0.09 -2.61; O 1.95 -1.12 -2.04; O -2.72 1.51 -0.22; O -0.18 -3.12 -0.32; O -0.48 2.97 -1.04; O 0.40 -1.79 2.69; O -2.72 -1.83 -0.11; O 2.52 -1.96 0.75; In 0.54 0.29 3.34; O 0.71 3.02 1.50", "trapped_electrons'_Kohn–Sham_level_eV": {"r²SCAN": -0.37, "HSE06": -0.87, "DD-PBE0": -1.46, "HISS": -1.43, "HSE06, relaxed": -0.82}, "formation_energy_eV": {"r²SCAN": 3.68, "HSE06": 3.37, "DD-PBE0": 3.38, "HISS": 3.74, "HSE06, relaxed": 3.36}}], "level_(+2/0)_from_the_conduction_edge_eV": {"r²SCAN": 0.81, "HSE06": 0.71, "DD-PBE0": 0.44, "HISS": 0.41, "HSE06, relaxed": 0.66}, "that_level_with_the_lower_forms_one_hop_away_eV": {"r²SCAN": 1.27, "HSE06": 1.07, "DD-PBE0": 0.8, "HISS": 0.66, "HSE06, relaxed": 1.03}, "stable_charge_at_the_conduction_edge,_before_any_hop": {"r²SCAN": "+2", "HSE06": "+2", "DD-PBE0": "+2", "HISS": "+2", "HSE06, relaxed": "+2"}, "those_methods_agree_on_it": true, "levels_with_every_charge_at_the_chosen_site_eV": {"(+2/0)": {"r²SCAN": 0.37, "HSE06": 0.29, "DD-PBE0": 0.01, "HISS": 0.0, "HSE06, relaxed": 0.24}, "(+2/+1)": {"r²SCAN": 1.11, "HSE06": 1.16, "DD-PBE0": 0.88, "HISS": 1.02, "HSE06, relaxed": 1.1}, "(+1/0)": {"r²SCAN": -0.36, "HSE06": -0.58, "DD-PBE0": -0.86, "HISS": -1.03, "HSE06, relaxed": -0.61}}, "correlation_energy_U_there,_the_second_electron's_level_less_the_first's_eV": {"r²SCAN": -1.47, "HSE06": -1.74, "DD-PBE0": -1.74, "HISS": -2.05, "HSE06, relaxed": -1.71}, "notes": ["At charge +1, in r²SCAN, the highest filled level lies over the conduction edge or within 0.6 eV of it, so in a larger cell the band may take its electrons.", "At charge 0, r²SCAN's search found a way under 0.2 eV high on which it gives electrons to the conduction band."], "note_on_the_runs": "A run of rough relaxations has up to four, with the time of all and the steps of the longest.", "run_times": ["rough r²SCAN relaxations of a search, in our DFT code, 31 runs (152 to 153 atoms): 69 to 1,328 s each on 4 vCPUs (AMD EPYC, Intel Xeon).", "relaxations with a learned potential, and not DFT, 2 runs (152 atoms): 7 to 9 s each on one shared H100.", "r²SCAN relaxation and single point, in our DFT code, 5 runs (152 to 153 atoms): 205 to 2,277 s each on 8 vCPUs (AMD EPYC, Intel Xeon).", "single points in HSE06, DD-PBE0, HISS, with the search for lower states, in our DFT code, 5 runs (152 to 153 atoms): 35 to 165 s each on one H100.", "HSE06 relaxation and single point, in our DFT code, 5 runs (152 to 153 atoms): 20 to 60 s each on one H100.", "the molecule O₂ in each method, in our DFT code (2 atoms): 290 s on 8 vCPUs (AMD EPYC).", "r²SCAN force constants by finite differences, in our DFT code (153 atoms): 166 s on 8 vCPUs (Intel Xeon).", "single points in r²SCAN, HSE06, DD-PBE0, HISS, with the search for lower states, in our DFT code (153 atoms): 2,232 s on 32 vCPUs (AMD EPYC).", "single points in HSE06, with the search for lower states, in our DFT code (153 atoms): 894 s on 32 vCPUs (AMD EPYC)."]}